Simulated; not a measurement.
{"fragment": "Rh(C2H4)Cp", "formula": "RhC7H9", "abbreviations": {"Cp": "cyclopentadienyl, C5H5"}, "face": "Rh(111)", "about": "Part of a network of reactions for the thermal atomic layer deposition of Rh on itself. The slab was cut from the crystal at rev-vdW-DF2's lattice (a = 3.811 Å), and is 6.6 Å thick, with its lowest 50% of atoms held. In rev-vdW-DF2's tests of this slab with Cl, CO and an adatom, a finer k-mesh than the energies' moved an energy of adsorption by up to 0.01 eV (0.6%), a wider cell (where the site was the same) by 0.04 eV (2.1%), and more held layers by 0.06 eV (3.0%), where the percentages are of those energies' mean size. The clean slab has no moment in rev-vdW-DF2, but r²SCAN+rVV10 has a magnetic state that is 3 meV an atom lower, which isn't used.", "method": "Plane-wave PAW DFT. rev-vdW-DF2 made the structures and vibrations, from starts that learned potentials proposed, and r²SCAN+rVV10, optB88-vdW and RPBE are single points on those structures. optB88-vdW is close kin to rev-vdW-DF2, so their agreement shows little, and RPBE has no dispersion, so it binds large fragments too weakly. A star marks what is adsorbed. Each fragment is alone in its cell on a clean face, where a film that grows is crowded and rough. Energies are electronic, with no zero-point energy unless they say so. The slab is Rh64, with its lowest 32 atoms held, in a cell of 1.01 nm² by 25 Å, with a dipole correction. Its k-mesh is 2×2 shifted for structures and 3×3 shifted for energies, which are extrapolated from a Gaussian smearing of 0.2 eV. Each energy had a search for lower electronic states. rev-vdW-DF2's also tested for a magnet, and the other methods have spin only where it found one. Free molecules and solids were relaxed in rev-vdW-DF2 too, in cells and meshes of their own, and each method has one cutoff for them and the slab. Atoms count as bonded within 1.22 times the sum of their covalent radii plus 0.1 Å, and hollows of different stacking aren't told apart. Wavenumbers are with the slab held still, so by the reduced mass the stretch of a bond to one of its atoms is too low, by up to about half where that atom is much the lighter.", "search": "The learned potential PET-MAD relaxed 112 starts, which were made by docking it at random sites. It then tried 96 changes to the lowest. Another learned potential relaxed 144 more starts. DFT relaxed 6 of the proposed structures. Its state came from none of those searches' starts, but from a second search or a saddle's descent.", "known_errors": ["Against 9 binding energies of H, O and small molecules on Ru, Rh and Ir, derived from measurements, the mean absolute error was 0.33 eV (29% of the mean size) in rev-vdW-DF2, 0.49 (43%) in r²SCAN+rVV10, 0.33 (29%) in optB88-vdW and 0.29 (25%) in RPBE. In rev-vdW-DF2, all of them were too strong. RPBE's error is mostly that of NH₃ and two alkanes, which it binds too weakly or not at all. In rev-vdW-DF2, 7 differences between them of over 0.2 eV (0.61 on average) were 25% off, and 100% had the right sign. So rev-vdW-DF2 missed our pass mark (0.2 eV and 25%, with differences under 50% off and 85% right in sign). Trends between faces are barely tested. No measured case had a halogen, a precursor or a large ligand, or was on Mo or a compound.", "In all 26 whole reactions that were checked against tabulated enthalpies (of metal halides, carbonyls and RuO₄), all four methods put the way from the gaseous precursor to the film too far uphill, by a mean 1.6 to 1.9 eV a molecule (47% to 57% of the mean size). Their spread doesn't show this error, and how it's shared among the steps is unknown.", "A random 75 early fragments were searched again, about three times as hard and from another seed. In rev-vdW-DF2 that found a state over 0.1 eV lower (3% of a mean formation energy) in 6 of them, by at most 0.8 eV. The larger ones among them had had about 50 to 65 starts on PET-MAD, where later ones have 112."], "first_starts_that_became_something_else_on_PET-MAD": {"Rh(CH2CH)(Cp)* + H*": 9, "Rh(Cp)* + C2H4*": 8, "Rh(cyclo[CCHCHCHCH])(C2H4)* + H*": 1}, "formation_energy_eV": {"reaction": "Rh(solid) + 7 CH4(g) → Rh(C2H4)(Cp)* + 9.5 H2(g)", "rev-vdW-DF2": 6.25, "r²SCAN+rVV10": 6.75, "optB88-vdW": 6.3, "RPBE": 8.94, "range": "2.69 eV, 38% of their mean size (0.50 eV without RPBE)", "signs": "agree"}, "in_rev-vdW-DF2": {"bonded": "Rh to 4 Rh; C to 1 Rh (×6)", "bonds_to_the_slab_Å": {"Rh1–Rh(s)": [2.46, 2.48, 2.75, 2.97], "C5–Rh(s)": [2.16], "C8–Rh(s)": [2.11], "C10–Rh(s)": [2.16], "C12–Rh(s)": [2.33], "C14–Rh(s)": [2.17], "C16–Rh(s)": [2.22]}, "own_bonds_Å": {"Rh1–C2": 2.04, "C2–C5": 1.46, "C8–C10": 1.48, "Rh1–C12": 2.14, "C10–C12": 1.46, "Rh1–H13": 1.94, "C12–H13": 1.16, "C12–C14": 1.49, "C8–C16": 1.48, "C14–C16": 1.43}, "bader_charge_e": -0.22, "bader_charges_e": {"Rh1": 0.2, "C2": -0.12, "C5": -0.1, "C8": -0.08, "C10": -0.08, "C12": -0.15, "C14": -0.07, "C16": -0.09}, "work_function_eV": {"clean": 5.43, "with_it": 4.19}, "d_band_centre_of_the_bonded_atoms_when_clean_eV": -1.77, "largest_move_of_a_slab_atom_Å": 0.29, "wavenumbers_cm-1": "81 88 102 121 137 146 156 198 226 312 357 377 393 498 545 562 584 715 746 748 768 785 834 862 880 895 905 916 949 972 980 1031 1045 1077 1165 1183 1234 1256 1317 1329 1356 1392 2395 2906 2912 2972 2997 3020 3067 3070 3093", "poses_and_their_eV_above_it_on_the_structures_mesh": [["Rh to 4 Rh; C to 1 Rh (×6)", 0.0], ["Rh to 4 Rh; C to 2 Rh; H to 1 Rh; C to 1 Rh (×2)", 0.36], ["Rh to 3 Rh; C to 1 Rh (×3)", 0.41], ["Rh to 3 Rh; C to 1 Rh (×2); C to 2 Rh; H to 1 Rh", 0.41], ["Rh to 3 Rh; C to 2 Rh; H to 1 Rh", 0.64]], "structure_Å": "Rh1 0.00 0.00 1.96; C2 -0.03 1.62 3.21; H3 -0.90 1.38 3.84; H4 0.93 1.52 3.76; C5 -0.15 2.79 2.35; H6 0.69 3.50 2.41; H7 -1.13 3.29 2.42; C8 1.32 -4.27 2.09; H9 1.25 -5.24 2.60; C10 0.20 -3.31 2.19; H11 -0.77 -3.61 2.60; C12 0.74 -1.96 2.38; H13 0.29 -1.39 3.28; C14 2.22 -2.08 2.29; H15 2.89 -1.33 2.71; C16 2.55 -3.47 2.17; H17 3.51 -3.89 2.49; Rh(s) -0.06 -2.41 0.24; Rh(s) -1.49 -0.11 -0.02; Rh(s) 1.42 -0.09 -0.05; Rh(s) -0.05 2.18 0.28; Rh(s) 1.30 -4.79 0.05; Rh(s) 2.71 -2.45 0.21"}, "notes_on_the_results": {"doubts": ["It has a ring that lies on the slab, and holds its Rh by only one carbon, so it's well on the way to splitting."]}, "run_times": ["a search for a fragment's poses with the learned potential PET-MAD (81 atoms): 668 s on 16 vCPUs (AMD EPYC).", "relaxations with a learned potential, and not DFT (81 atoms): 9 s on one shared H100.", "rev-vdW-DF2 relaxation of a slab, 7 runs (64 to 81 atoms): 27 to 481 s each on 16 vCPUs (AMD EPYC).", "rev-vdW-DF2 single point on a slab, with a search for lower electronic states, 3 runs (64 to 81 atoms): 18 to 334 s each on 16 vCPUs (AMD EPYC).", "r²SCAN+rVV10 single point on a slab, with a search for lower electronic states, 2 runs (64 to 81 atoms): 101 to 241 s each on 16 vCPUs (AMD EPYC).", "optB88-vdW single point on a slab, with a search for lower electronic states, 2 runs (64 to 81 atoms): 40 to 69 s each on 16 vCPUs (AMD EPYC).", "RPBE single point on a slab, with a search for lower electronic states, 2 runs (64 to 81 atoms): 29 to 56 s each on 16 vCPUs (AMD EPYC).", "rev-vdW-DF2 force constants of an adsorbate by finite differences in the DFT code, 3 runs (81 atoms): 553 to 820 s each on 16 vCPUs (AMD EPYC)."]}